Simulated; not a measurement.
{"formula": "Rb3TbEr2S6", "space_group": "C2/m", "property": "electric field gradients and quadrupole couplings", "method": {"name": "r²SCAN+rVV10", "program": "our DFT code", "known_error": "In our tests on 74 crystals, 83 quadrupole couplings of various elements lay typically 10% from the measured ones, and within 25% four times in five, though small ones can be far off."}, "notes": ["The gradients are for atoms at rest. Vzz is the tensor's principal value of largest size. A coupling is the size of eQVzz/h, for the isotope's tabulated quadrupole moment Q (Stone, IAEA, INDC(NDS)-0833, 2021). A site's number counts its element's sites in the structure's order.", "Any hyperfine field from the 4f moments of Tb and Er is left out.", "The remaining notes are on the crystal's structure and ground state.", "Tb and Er are calculated as trivalent, with their 4f electrons held in the core, so those moments and levels are left out. Their PAW files are pslibrary's, regenerated with an added f projector that was set by agreement with VASP.", "The gap in r²SCAN+rVV10 is usually too narrow, but the 4f levels that are left out, above all Pr's and Tb's, can really lie inside a wide gap, and make the real one narrower still."], "values": {"sites": {"Rb1": {"Vzz_1e21_V_per_m2": -7.23, "asymmetry": 0.01, "Vzz_axis": "at 42° to its shortest bond (to S)", "isotope": "87Rb", "quadrupole_coupling_size_MHz": 23.3, "highest_NQR_line_MHz": 11.7}, "Rb2": {"Vzz_1e21_V_per_m2": -7.21, "asymmetry": 0.0, "Vzz_axis": "at 44° to its shortest bond (to S)", "isotope": "87Rb", "quadrupole_coupling_size_MHz": 23.3, "highest_NQR_line_MHz": 11.6}, "Tb": {"Vzz_1e21_V_per_m2": null}, "Er": {"Vzz_1e21_V_per_m2": null}, "S1": {"Vzz_1e21_V_per_m2": -0.24, "asymmetry": 0.73, "isotope": "33S", "quadrupole_coupling_size_MHz": 0.405, "highest_NQR_line_MHz": 0.22}, "S2": {"Vzz_1e21_V_per_m2": -0.24, "asymmetry": 0.67, "isotope": "33S", "quadrupole_coupling_size_MHz": 0.396, "highest_NQR_line_MHz": 0.212}}}, "structure": {"cell": {"a": 6.959, "b": 12.052, "c": 7.953, "beta": 106.96}, "sites": [["Rb", "2a", 0, 0, 0], ["Rb", "4g", 0, 0.3341, 0], ["Tb", "2d", 0, 0.5, 0.5], ["Er", "4h", 0, 0.1667, 0.5], ["S", "4i", 0.2274, 0, 0.6927], ["S", "8j", 0.2328, 0.3316, 0.693]], "relaxed_in": "r²SCAN+rVV10", "starting_structure": "a calculated one from the Alexandria database"}, "ground_state": {"method": "r²SCAN+rVV10", "program": "our DFT code", "energy_above_hull_meV_per_atom": 1, "magnetic_order_without_4f_moments": "none"}, "notes_on_the_results": {"notes": ["In 10²¹ V/m², Vzz comes out as +4.91 (asymmetry 0.02) at Tb and +4.04 (asymmetry 0.01) at Er. That isn't given as a value, since the 4f electrons are frozen as a round shell, which leaves out their own gradient."]}, "run_times": {"this_property": ["Our DFT code, r²SCAN+rVV10 single point with electric field gradients (12 atoms, 135 k-points): 10 s on 16 vCPUs (Intel Xeon)."]}}